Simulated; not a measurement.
{"formula": "Sr2RhPd4Sn3", "space_group": "P-4m2", "property": "electric field gradients and quadrupole couplings", "method": {"name": "r²SCAN", "program": "our DFT code", "known_error": "In our tests on 74 crystals, 83 quadrupole couplings of various elements lay typically 10% from the measured ones, and within 25% four times in five, though small ones can be far off."}, "notes": ["The gradients are for atoms at rest. Vzz is the tensor's principal value of largest size. A coupling is the size of eQVzz/h, for the isotope's tabulated quadrupole moment Q (Stone, IAEA, INDC(NDS)-0833, 2021). A site's number counts its element's sites in the structure's order.", "Spin–orbit coupling is left out, which can move the gradients at and beside Sn. In our tests it moved some heavy elements' by next to nothing, and Bi's in Bi₂Se₃ by over half."], "caution": "Some of these results are doubtful; see the notes after them.", "values": {"sites": {"Sr": {"Vzz_1e21_V_per_m2": 1.47, "asymmetry": 0.68, "isotope": "87Sr", "quadrupole_coupling_size_MHz": 10.8, "highest_NQR_line_MHz": 1.73}, "Rh": {"Vzz_1e21_V_per_m2": -1.74, "asymmetry": 0.0}, "Pd1": {"Vzz_1e21_V_per_m2": 1.77, "asymmetry": 0.0, "Vzz_axis": "along c", "isotope": "105Pd", "quadrupole_coupling_size_MHz": 28.3, "highest_NQR_line_MHz": 8.5}, "Pd2": {"Vzz_1e21_V_per_m2": 2.21, "asymmetry": 0.0, "Vzz_axis": "along c", "isotope": "105Pd", "quadrupole_coupling_size_MHz": 35.2, "highest_NQR_line_MHz": 10.6}, "Pd3": {"Vzz_1e21_V_per_m2": 2.74, "asymmetry": 0.83, "Vzz_axis": "at right angles to c", "isotope": "105Pd", "quadrupole_coupling_size_MHz": 43.7, "highest_NQR_line_MHz": 11.9}, "Sn1": {"Vzz_1e21_V_per_m2": -5.42, "asymmetry": 0.0}, "Sn2": {"Vzz_1e21_V_per_m2": -4.72, "asymmetry": 0.23}}}, "structure": {"cell": {"a": 4.386, "c": 11.428}, "sites": [["Sr", "2g", 0, 0.5, 0.2376], ["Rh", "1a", 0, 0, 0], ["Pd", "1c", 0.5, 0.5, 0.5], ["Pd", "1d", 0, 0, 0.5], ["Pd", "2g", 0, 0.5, 0.861], ["Sn", "1b", 0.5, 0.5, 0], ["Sn", "2g", 0, 0.5, 0.6302]], "relaxed_in": "r²SCAN", "starting_structure": "a calculated one from the Alexandria database"}, "ground_state": {"method": "r²SCAN", "program": "our DFT code", "energy_above_hull_meV_per_atom": 108, "magnetic_order": "none"}, "notes_on_the_results": {"notes": ["At Pd1, a coarser mesh of k-points changes the gradient by 7%.", "At Pd2, a coarser mesh of k-points changes the gradient by 9%.", "By Löwdin's projections, Pd1's d orbitals hold 9.34 electrons, and dxy + dx²−y² − (dxz + dyz)/2 − dz² is −0.01, with z along the axis of Vzz; Pd2's d orbitals hold 9.34 electrons, and dxy + dx²−y² − (dxz + dyz)/2 − dz² is 0.00, with z along the axis of Vzz; Pd3's d orbitals hold 9.35 electrons, and dxy + dx²−y² − (dxz + dyz)/2 − dz² is 0.00, with z along the axis of Vzz. These counts move charge from anions to cations, so they compare only between sites with like neighbours, and to about 0.03 electron. A positive imbalance makes Vzz more positive, but uneven p orbitals, which aren't counted, often outweigh it.", "The gradient at Pd1, Pd2 and Pd3 is what is left of large parts that cancel. In our repeats of gradients over 0.3 × 10²¹ V/m² that passed our other checks, our DFT code's and VASP's sizes differed by over a quarter at 3 of 36 sites of Pd and 12 of 55 of Pt.", "At Sr, Rh, Sn1 and Sn2, a coarser mesh of k-points may change the gradient by up to a quarter, or by 0.04 × 10²¹ V/m² where it is small.", "Where the asymmetry is near 1, Vzz's sign and axis say little."]}, "run_times": {"this_property": ["Our DFT code, r²SCAN single point with electric field gradients (10 atoms, 1,690 k-points): 15 s on 16 vCPUs (AMD EPYC).", "Our DFT code, r²SCAN single point with electric field gradients (10 atoms, 800 k-points): 65 s on 4 vCPUs (Intel Xeon).", "Our DFT code, r²SCAN single point (10 atoms, 384 k-points): 74 s on 4 vCPUs (Intel Xeon).", "Together these used 13 vCPU-minutes."]}}